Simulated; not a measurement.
{"property": "capture of carriers at a defect's level", "host": "monoclinic ZrO₂", "formula": "ZrO2", "space_group": "P2_1/c", "defect": "Se on a site of O", "symbol": "Se_O", "level": "(+5/+4)", "lies_on": "site 1 of O's 2 kinds (4 Zr at a mean 2.21 Å in the crystal)", "series": ["Capture at the levels of Se_O in monoclinic ZrO₂", "Capture at the (+5/+4) level of Se_O in monoclinic ZrO₂, alone and with a neighbouring defect", "Capture at the (+5/+4) level of defects on a site of O in monoclinic ZrO₂", "Capture at the (+5/+4) level of Se on an anion's site, in several hosts"], "method": "Every value is calculated by DFT, and not measured, in our plane-wave PAW DFT code. Each is under its method's name: the screened hybrid HSE06; DD-r²SCAN, which is r²SCAN with a share of 1/ε∞ = 0.206 of unscreened exact exchange; the middle-range hybrid HISS; or plain r²SCAN, whose gap is too narrow. The cell has 144 sites, on r²SCAN's lattice, with one mean-value k-point and smooth cutoffs centred on 510 eV (HSE06 and HISS) and 540 eV (DD-r²SCAN and r²SCAN). Each charge's start came from a search of many sites, shapes and spins in r²SCAN and HSE06. HSE06 relaxed those starts. To find two states that a downhill path joins, one charge's structure is then given the other charge and relaxed. Each method relaxed both states at those spins, and followed each along the line through the minima, with closed shells kept unpolarised. Lower electronic states were searched for at both minima's structures, and not at the other points. The points take a looser SCF tolerance than the default, which moved a test's energy by under 0.2 meV. Where the carrier leaves its orbital on the defect, the difference of the two curves is extended as a straight line. Levels have Kumagai and Oba's correction (Phys. Rev. B 89, 195205), and count from that method's own band edges. The ions beyond the cell are added, as a second vibration that a point charge displaces, to the relaxation energies, Huang–Rhys factors, light, barriers and cross-sections. Cross-sections follow Alkauskas, Yan and Van de Walle (Phys. Rev. B 90, 075202), on each method's anharmonic curves. All take HSE06's electron–phonon coupling with the bands within 26 meV of the edge, uncorrected for the cell's charge, and a point charge's Sommerfeld factor at HSE06's harmonic mean mass. That analysis is by our own code. There is no spin–orbit coupling, dispersion term, vibrational entropy or narrowing of the gap by vibrations.", "lab_check": {"result": "This kind missed most of the marks that were set before it was compared with measurements. Only its levels passed. The figures are HSE06's, mostly for Si, Ge and GaN, and no gate oxide or silicon nitride was checked.", "levels": "Passed in HSE06 and DD-r²SCAN, and missed in the other two. 55 of 57 were found, and missed by 0.13 eV on average (10% of the gap), and by up to 0.67. DD-r²SCAN's missed by 0.13, HISS's by 0.18 and r²SCAN's by 0.28. Differences within a host missed by 0.14 eV, which is 90% of their mean size, though those over 0.2 eV had the right sign in 93% of pairs. The only three in oxides (Ga₂O₃ and ZnO) were all about 0.4 eV too shallow (34 to 71% of their depth). HSE06's gaps of GaN and AlN are 8% too narrow, and the other hybrids' 5 to 16% too wide. Oxides' gaps may be further off.", "relaxation_energies": "Missed. 20 were too large by 0.17 eV on average (53% of the measured mean), as an offset and not a factor, and the other hybrids' were larger still. In GaN about 0.07 eV of that comes from how the measured ones are defined. Changes within a host were good to 28%, and those over 0.1 eV had the right sign in 96% of pairs. Ten phonon energies were 37% too low, largely as they leave out the ions beyond the cell.", "light": "Missed. All 16 energies were too low, by 0.45 eV on average (17%; DD-r²SCAN's missed by 12% and HISS's by 11%) and by up to 1.3 in ZnO, though changes over 0.2 eV within a host all had the right sign. Ten widths in GaN were within 11% on average, but their order was unreliable.", "cross_sections": "Missed badly. 30 of 44 got a value. The 16 that release under three times their relaxation energy were off by a median factor of 10, and by up to 10⁵. The other 14 were off by a median factor of about 6,000, and by up to 10¹⁰ or more, nearly all too low, as were all 7 at attractive centres.", "barriers": "Missed. The cross-sections' own had a value for only 11, which missed by 0.02 eV on average, or as much as their size. Of the 16 classical barriers on the curves, 8 were under 0.1 eV, and the rest were 0.12 to 2.3 eV. So a high barrier or a small cross-section here doesn't show that the real capture is slow."}, "known_error": "A random sample, of 69 levels of 25 defects, was repeated in HSE06 in a cell about twice as large, at one k-point. In gaps over 2 eV the levels moved by 0.3% of the gap on average, the relaxation energies by 1.5% of their mean and the barriers by 5% of theirs. In narrower gaps those were 1.3%, 7% and 27%, the last mostly in a few cases. Cross-sections typically moved under twofold, but at worst by over 10⁵ (in Ge). By the later, fuller set of those repeats, about one in nine distances between the minima, and one in seven Huang–Rhys factors, moved by 10% or more. Searching 26 crossings in all coordinates changed their barriers by about 20% of their mean, and lowered 5 by over 0.1 eV. In a small cell, VASP's HSE06 repeated 172 sums of the two relaxation energies to 0.3% of their mean in the wider gaps, and to 0.5% in the narrower. In one more it ended in another electronic state, and was 55% higher. A barrier that rests on an extended curve is rough. Searching 47 defects again, with three times the random moves, found a state that was over 0.1 eV lower at 5 of their 154 stable charges (3%), all in oxides.", "definitions": "Q is the mass-weighted distance along the straight line from the higher charge's minimum (x = 0) to the lower's (x = 1). A charge's relaxation energy is its energy at the other's structure above its own minimum. Its phonon energy is from the cell's curvature along Q about that minimum, and its Huang–Rhys factor counts the phonons in its relaxation. A barrier on the curves is the least classical energy at which the two states meet, with the carrier at its band's edge. Tunnelling or a crossing off the line can make a real activation energy far lower, and a repulsive centre's field adds to it. Marcus's is (released − λ)²/4λ, for the mean relaxation energy λ, where the two are within twofold. A capture is inverted if it releases more than the final charge's relaxation energy. Light's energies are vertical ones, between the level and that band's edge. They're given where they lie in the gap and both charges keep the carrier on the defect, and don't show that it glows. A width is at half height, for a Gaussian. It takes one vibration along the line for all those in the cell, and so is narrower than they would give wherever soft and stiff ones both take part. A cross-section is for direct capture by many phonons alone, into one final structure, and is the coefficient over √(3kT/m), with the density-of-states mass. It leaves out capture through excited or hydrogen-like states, other vibrations, Auger capture and light, so a real one can be far larger. The carrier is taken to be in its band, though many oxides trap holes by themselves. A host's atom between the sites, with an empty site beside it, has sometimes just swung aside by about 1 Å, with its bonds whole. A small v is a vacancy.", "notes_with_values_in_HSE06_unless_they_name_another_method": ["In this host HSE06 traps a hole with no defect, about 0.18 eV from its band's edge. So a defect binds one only by as much as its level is deeper than that.", "Some of these results are doubtful; see the notes after them."], "band_gap_eV": {"HSE06": 5.29, "DD-r²SCAN": 6.01, "HISS": 6.14, "r²SCAN": 4.15}, "level_above_valence_band_eV": {"HSE06": 0.29, "DD-r²SCAN": 0.58, "HISS": 0.63, "r²SCAN": -0.31}, "distance_between_the_minima_u½Å": {"HSE06": 2.27, "DD-r²SCAN": 2.22, "HISS": 2.42, "r²SCAN": 1.91}, "longest_move_of_an_atom_Å": {"HSE06": 0.14, "DD-r²SCAN": 0.12, "HISS": 0.17, "r²SCAN": 0.11}, "part_of_each_relaxation_energy_from_ions_beyond_the_cell_eV": 0.27, "states": [{"charge": 5, "net_spin_μB": 1, "structure_in_HSE06": "One Zr lies between the sites, with 6 O at 1.99 to 2.26 Å and 1 Se at 2.71 Å. One Se lies between the sites, with 2 O at 1.68 to 1.72 Å and 4 Zr at 2.71 to 3.23 Å. A 7-fold site of Zr is empty, 1.64 Å from the Zr and 1.12 Å from the Se. A 4-fold site of O is empty, 3.49 Å from the Zr and 1.61 Å from the Se. The two empty sites are 2.27 Å apart. Those two atoms are 2.71 Å apart.", "relaxation_is_a_rough_one_from_an_extended_curve_in": "r²SCAN", "relaxation_energy_eV": {"HSE06": 0.81, "DD-r²SCAN": 0.84, "HISS": 0.94, "r²SCAN": 0.64}, "phonon_energy_meV": {"HSE06": 30, "DD-r²SCAN": 32, "HISS": 31, "r²SCAN": 30}, "Huang_Rhys_factor": {"HSE06": 21.0, "DD-r²SCAN": 21.0, "HISS": 25.0, "r²SCAN": 16.0}}, {"charge": 4, "net_spin_μB": 0, "structure_in_HSE06": "One Zr lies between the sites, with 6 O at 1.99 to 2.28 Å and 1 Se at 2.64 Å. One Se lies between the sites, with 2 O at 1.73 to 1.77 Å and 3 Zr at 2.64 to 3.08 Å. A 7-fold site of Zr is empty, 1.55 Å from the Zr and 1.14 Å from the Se. A 4-fold site of O is empty, 3.41 Å from the Zr and 1.53 Å from the Se. The two empty sites are 2.27 Å apart. Those two atoms are 2.64 Å apart.", "relaxation_energy_eV": {"HSE06": 0.93, "DD-r²SCAN": 0.96, "HISS": 1.05, "r²SCAN": 0.77}, "phonon_energy_meV": {"HSE06": 33, "DD-r²SCAN": 34, "HISS": 34, "r²SCAN": 34}, "Huang_Rhys_factor": {"HSE06": 23.0, "DD-r²SCAN": 23.0, "HISS": 26.0, "r²SCAN": 18.0}}], "electron_capture": {"reaction": "Se_O(+5) + e⁻ → Se_O(+4)", "centre": "attractive", "energy_released_eV": {"HSE06": 5.0, "DD-r²SCAN": 5.43, "HISS": 5.51, "r²SCAN": 4.47}, "barrier_on_the_curves_eV": {"HSE06": "over 2.5", "DD-r²SCAN": "over 2.5", "HISS": "over 2.5", "r²SCAN": "over 2.5"}, "Marcus's_barrier_eV": {"HSE06": "over 2.5", "DD-r²SCAN": "over 2.5", "HISS": "over 2.5", "r²SCAN": "over 2.5"}, "emitted_light_eV": {"HSE06": 4.07, "DD-r²SCAN": 4.47, "HISS": 4.46, "r²SCAN": 3.69}, "its_width_at_0_K_eV": {"HSE06": 0.51, "DD-r²SCAN": 0.52, "HISS": 0.53, "r²SCAN": 0.49}, "doubts_on_the_cross_section": "In HSE06 the capture releases over three times its relaxation energy, where one vibration gives far too little, and other routes usually take over. An attractive centre often captures much faster through its hydrogen-like states.", "direct_multiphonon_cross_section_at_300_K_cm²": {"HSE06": "under 1e-24", "DD-r²SCAN": "under 1e-24", "HISS": "under 1e-24", "r²SCAN": "under 1e-24"}, "in_HSE06": {"coupling_eV_per_u½Å": 0.0029, "coupling_taken_at": "Se_O(+4)", "Sommerfeld_factor_at_300_K": 49.0}}, "hole_capture": {"reaction": "Se_O(+4) + h⁺ → Se_O(+5)", "centre": "repulsive", "energy_released_eV": {"HSE06": 0.29, "DD-r²SCAN": 0.58, "HISS": 0.63, "r²SCAN": -0.31}, "barrier_on_the_curves_eV": {"DD-r²SCAN": 0.02, "HISS": 0.03}, "Marcus's_barrier_eV": {"HSE06": 0.1, "DD-r²SCAN": 0.03, "HISS": 0.03, "r²SCAN": 0.37}, "absorbed_light_that_frees_the_carrier_eV": {"HSE06": 1.22, "DD-r²SCAN": 1.54, "HISS": 1.68, "r²SCAN": 0.46}, "doubts_on_the_cross_section": "A point charge overstates the repulsion of so heavy or weakly screened a carrier.", "direct_multiphonon_cross_section_at_300_K_cm²": {"HSE06": 2.3e-24, "DD-r²SCAN": 3.3e-23, "HISS": 3e-23, "r²SCAN": "under 1e-24"}, "its_range_among_the_hybrids_in_decades": 1.2, "in_HSE06": {"coupling_eV_per_u½Å": 0.02, "coupling_taken_at": "Se_O(+5)", "Sommerfeld_factor_at_300_K": 9.4e-09, "coefficient_at_300_K_cm³_per_s": 1.5e-17, "cross_section_cm²": {"150 K": "under 1e-24", "450 K": 5.7e-23}}}, "agreement_between_methods": {"the_level_lies": {"in the gap's lower half": "HSE06, DD-r²SCAN and HISS", "outside the gap": "r²SCAN"}, "the_lower_barrier_on_the_curves_is": {"the hole's": "HSE06, DD-r²SCAN, HISS and r²SCAN"}, "the_electron's_capture_is": {"inverted": "HSE06, DD-r²SCAN, HISS and r²SCAN"}, "the_hole's_capture_is": {"not inverted": "HSE06, DD-r²SCAN, HISS and r²SCAN"}, "range_of_λ_among_the_hybrids_as_percent_of_its_mean": 14}, "atoms_in_HSE06": {"orbital_that_takes_the_carrier": "By Löwdin's projections at x = 0.5 and one k-point, which can make like atoms differ, it has 40% on Se1 (mostly p), 12% on O1 (mostly p) and 8% on O2 (mostly p), and 2% on the half of the atoms that is furthest from the defect.", "bonds_and_near_distances_that_change_most_Å_from_+5_to_+4": ["Zr7–O8 2.481 → 2.308", "Zr4–Se1 2.960 → 2.802", "Zr3–Se1 3.587 → 3.497", "O2–Zr6 2.366 → 2.280", "Zr1–Se1 2.711 → 2.640", "Zr5–Se1 3.225 → 3.289"], "columns": "atom | place at x = 0, in Å from the defect's middle | move to x = 1, in Å | moments at x = 0 and 1, in μB | Bader charges likewise", "nearest_atoms": ["Se1 | 0.20 0.34 -0.83 | 0.11 -0.04 0.03 | 0.42 0.00 | 1.50 1.04", "Zr1 | -1.01 0.23 1.60 | 0.03 0.01 -0.09 | 0.04 0.00 | 2.59 2.59", "O1 | -0.87 1.15 -1.85 | 0.05 -0.04 0.00 | 0.12 0.00 | -1.16 -1.21", "O2 | 1.38 1.59 -0.93 | 0.09 0.04 0.02 | 0.10 0.00 | -1.21 -1.24", "O3 | -1.36 2.07 0.93 | -0.01 0.04 0.01 | 0.04 0.00 | -1.29 -1.30", "O4 | 0.54 -1.10 1.65 | 0.02 0.00 0.05 | 0.02 0.00 | -1.37 -1.38", "O5 | -1.89 -0.56 -0.08 | -0.05 -0.03 -0.01 | 0.05 0.00 | -1.31 -1.33", "O6 | -2.18 -1.28 2.45 | 0.02 0.01 -0.02 | 0.01 0.00 | -1.36 -1.37", "O7 | -1.71 1.09 3.39 | 0.02 -0.01 -0.02 | 0.01 0.00 | -1.36 -1.37", "O8 | 2.90 -0.63 -0.31 | 0.12 0.01 0.07 | 0.02 0.00 | -1.34 -1.35", "O9 | 0.83 1.48 2.00 | 0.02 0.02 0.00 | 0.01 0.00 | -1.37 -1.37", "O10 | 1.30 -3.29 -0.79 | 0.01 0.03 0.01 | 0.00 0.00 | -1.41 -1.41", "Zr2 | 0.22 -2.64 -2.56 | 0.01 0.03 0.01 | 0.01 0.00 | 2.71 2.71", "Zr3 | 2.17 -2.19 0.77 | 0.02 0.01 0.02 | 0.00 0.00 | 2.74 2.74", "Zr4 | 2.81 0.12 -2.21 | -0.07 -0.02 0.03 | 0.02 0.00 | 2.69 2.67", "Zr5 | -2.79 0.02 -2.01 | 0.04 0.01 0.01 | 0.00 0.00 | 2.75 2.75", "Zr6 | 2.11 3.13 0.71 | -0.02 -0.01 -0.01 | 0.01 0.00 | 2.75 2.75", "Zr7 | 5.03 0.52 0.26 | -0.04 -0.02 -0.01 | 0.00 0.00 | 2.75 2.75"]}, "curves_in_HSE06": {"columns": "x | Q in u½Å | the cell's energy in eV above its own minimum, of Se_O(+5) | of Se_O(+4). Brackets mark a point that the curve leaves out, as one charge's electrons are changing their state there or before it, and a dash one that wasn't obtained.", "points": ["-2.09 | -4.74 | 2.605 | 6.038", "-1.54 | -3.50 | 1.404 | 4.139", "-1.02 | -2.31 | 0.605 | 2.634", "-0.50 | -1.14 | 0.144 | 1.470", "0.00 | 0.00 | 0.000 | 0.660", "0.25 | 0.57 | 0.035 | 0.374", "0.50 | 1.13 | 0.140 | 0.167", "0.75 | 1.70 | 0.310 | 0.042", "1.00 | 2.27 | 0.540 | 0.000", "1.46 | 3.30 | (0.993) | 0.144", "1.93 | 4.38 | – | 0.607", "2.40 | 5.45 | – | 1.410", "2.89 | 6.55 | – | 2.613"]}, "host_crystal": {"primitive_cell_Å": ["5.1534 0.0000 -0.0098", "0.0000 5.2249 0.0000", "-0.8617 0.0000 5.2606"], "supercell_matrix": [[-1, -2, -1], [1, -2, 1], [-2, 1, 1]], "nearest_image_Å": 12.5, "means_over_directions_in_r²SCAN": {"optical_permittivity": 4.86, "static_permittivity": 20.1, "mean_longitudinal_optical_phonon_meV": 87}, "masses_of_one_band_and_valley_in_HSE06": {"electron": {"density_of_states": 3.1, "harmonic_mean": 1.4}, "hole": {"density_of_states": 3.3, "harmonic_mean": 2.6}}}, "notes_on_the_results": {"notes_with_values_in_HSE06_unless_they_name_another_method": ["In Se_O(+5), Se has left its site.", "Se_O(+5) is never the lowest charge (a negative U), by at least 0.35 eV: +6 and +4 are equal at 0.64 eV from the valence band's edge, though their lowest states and its own aren't all on one kind of site.", "In Se_O(+4), Se has left its site.", "In HSE06, DD-r²SCAN, HISS and r²SCAN the charge correction of Se_O(+5) is large or fits poorly, so the level is less sure.", "In r²SCAN the level lies outside the gap, so one of the two charges would give up its carrier to a band.", "With no defect, this host traps two holes in HSE06 as an O–O bond, and this level is little deeper than that, if at all. "]}, "run_times": ["HSE06 relaxation and search for lower electronic states in our DFT code, 3 runs (144 atoms): 25 to 26 s each on one H100.", "HSE06 in our DFT code: both charges' relaxations, the points of both curves, and the searches for lower electronic states (144 atoms): 196 s on one H100.", "HSE06 relaxation of the perfect supercell, and band edges in the primitive cell, in our DFT code (144 atoms): 16 s on one H200.", "HSE06 electron–phonon couplings with the band edges in our DFT code (144 atoms): 127 s on one H100.", "DD-r²SCAN in our DFT code: both charges' relaxations, the points of both curves, and the searches for lower electronic states (144 atoms): 200 s on one H100.", "DD-r²SCAN relaxation of the perfect supercell, and band edges in the primitive cell, in our DFT code (144 atoms): 24 s on one H200.", "HISS in our DFT code: both charges' relaxations, the points of both curves, and the searches for lower electronic states (144 atoms): 220 s on one H100.", "HISS relaxation of the perfect supercell, and band edges in the primitive cell, in our DFT code (144 atoms): 33 s on one H200.", "r²SCAN in our DFT code: both charges' relaxations, the points of both curves, and the searches for lower electronic states (144 atoms): 756 s on 32 vCPUs (AMD EPYC 9755).", "r²SCAN relaxation of the perfect supercell, and band edges in the primitive cell, in our DFT code (144 atoms): 12 s on 32 vCPUs (AMD EPYC)."]}